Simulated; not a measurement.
{"formula": "HfN", "space_group": "Fm-3m", "property": "relaxed structure and ground state", "method": {"name": "MS2", "program": "VASP 6.6.1", "in_general": "The crystal is relaxed with density functional theory in VASP, a plane-wave PAW code, using MS2, a meta-GGA functional, with spin. DFT starts from a learned potential's guess (PET-MAD or PET-OMat) where that lies near the starting structure, and from the starting structure too where the guess goes far. A few collinear magnetic orders are tried wherever a moment survives, and the relaxation keeps the starting symmetry unless such an order lowers it. All this is at 0 K, for perfectly ordered crystals, without zero-point energy, spin–orbit coupling, a Hubbard U or long-range dispersion forces. VASP gives the energies, forces and stresses, and our own optimiser moves the atoms and the cell, with the stress corrected for the finite cutoff. In our tests, runs on one structure settled in states up to 0.17 eV per atom apart, and volumes were up to 8% too small."}, "structure": {"cell": {"a": 4.505}, "sites": [["Hf", "4a", 0, 0, 0], ["N", "4b", 0.5, 0.5, 0.5]], "relaxed_in": "MS2", "starting_structure": "a measured one from the Crystallography Open Database", "before_relaxation": {"space_group": "Fm-3m", "cell": {"a": 4.518}, "sites": [["Hf", "4a", 0, 0, 0], ["N", "4b", 0.5, 0.5, 0.5]]}}, "values": {"volume_Å3_per_atom": 11.43, "density_g_per_cm3": 13.98, "formation_energy_eV_per_atom": -1.77, "band_gap_eV": 0.0, "magnetic_order": "none"}, "measured": ["Measured at an unlisted temperature: a = 4.518 Å (Rudy, Metallurgical Transactions 1, 1249, 1970; COD 1539063). The relaxed volume is 0.9% smaller."], "notes_on_the_results": {"notes": ["Relaxed HfN: space group Fm-3m, 2 atoms in the primitive cell, 11.43 Å³ per atom, 13.98 g/cm³", "Neighbours: Hf has 6 N at 2.25 Å and 12 Hf at 3.19 Å [HfN₆ octahedron]. N has 6 Hf at 2.25 Å.", "Formation energy: −1.770 eV per atom, from hcp Hf (space group P6_3/mmc) and N₂ molecules.", "Magnetism: no moments. No lower state came from starting with parallel spins.", "Band gap (MS2): none, so it is a metal. The density of states at the Fermi level, averaged over about 0.1 eV, is 0.30 per eV per atom."]}, "run_times": {"this_calculation": ["VASP, MS2 single point, 3 runs (2 atoms, light settings): from 13 s (12×12×12 k-mesh) to 27 s (12×12×12 k-mesh, spin-polarised) on 4 vCPUs (AMD EPYC), summing to 56 s.", "The learned potential PET-OMat, finite-difference Hessian to precondition DFT's relaxation, 2 runs (2 atoms): 7 to 8 s each on 4 vCPUs (AMD EPYC).", "VASP, MS2 relaxation, 2 runs (2 atoms, 3 steps): 40 s (2,000 k-points) and 64 s (17×17×17 k-mesh) on 4 vCPUs (AMD EPYC).", "VASP, MS2 single point with band energies (2 atoms, 12×12×12 k-mesh, bands at 177 k-points): 39 s on 4 vCPUs (AMD EPYC).", "Together these used 14 vCPU-minutes."]}}